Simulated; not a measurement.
{"formula": "SrLaMnSbO6", "space_group": "Pc", "property": "Bader charges", "method": {"name": "r²SCAN+U (U = 1.7 eV on Mn), with Bader's analysis of the density", "program": "our DFT code", "known_error": "In our tests on over 100 crystals, our DFT code's and VASP's mean charges of an element differed by 0.01 e in the median, and by about 0.3 e at most, in perchlorates, where our DFT code's match a calculation with all the electrons."}, "notes": ["A Bader charge is not an oxidation state: in a salt it's usually smaller, and in an alloy it also counts how the atoms share the space.", "Our own script averages the atoms' charges, and gives any maximum of the density on a bond between two like atoms of a non-metal or metalloid to those atoms.", "The values leave out spin–orbit coupling.", "The remaining notes are on the crystal's structure and ground state.", "In our tests on oxides of divalent Mn or Ni, the gap in r²SCAN with a U was mostly too narrow, by up to 1.8 eV.", "r²SCAN+U can choose the wrong magnetic order, or give one to a crystal that really has none."], "values": {"mean_charges_e": {"Sr": 1.62, "La": 2.17, "Mn": 1.56, "Sb": 3.0, "O": -1.39}, "mean_basin_volumes_Å3": {"Sr": 16.0, "La": 18.2, "Mn": 9.5, "Sb": 8.8, "O": 13.4}}, "structure": {"cell": {"a": 5.692, "b": 5.775, "c": 9.881, "beta": 125.2}, "sites": [["Sr", "2a", 0, 0.2154, 0], ["La", "2a", 0.4805, 0.295, 0.4988], ["Mn", "2a", 0.2421, 0.2454, 0.7503], ["Sb", "2a", 0.743, 0.2477, 0.2506], ["O", "2a", 0.0711, 0.054, 0.296], ["O", "2a", 0.4305, 0.4549, 0.212], ["O", "2a", 0.5061, 0.035, 0.7034], ["O", "2a", 0.5781, 0.2781, 0.0113], ["O", "2a", 0.8904, 0.2282, 0.4892], ["O", "2a", 0.9936, 0.4789, 0.7959]], "relaxed_in": "r²SCAN+U (U = 1.7 eV on Mn)", "starting_structure": "a calculated one from the Materials Project"}, "ground_state": {"method": "r²SCAN+U", "program": "our DFT code", "energy_above_hull_meV_per_atom": 0, "magnetic_order": "antiferromagnetic"}, "run_times": {"this_property": ["Our DFT code, r²SCAN+U single point with Bader charges (40 atoms, 75 k-points, spin-polarised): 77 s on 16 vCPUs (AMD EPYC)."]}}